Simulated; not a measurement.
{"formula": "TlI", "space_group": "Pm-3m", "property": "relaxed structure and ground state", "method": {"name": "OFR2", "program": "VASP 6.6.1", "in_general": "The crystal is relaxed with density functional theory in VASP, a plane-wave PAW code, using OFR2, a meta-GGA functional that takes the density's Laplacian in place of the orbitals' kinetic energy, with spin. DFT starts from a learned potential's guess (PET-MAD or PET-OMat) where that lies near the starting structure, and from the starting structure too where the guess goes far. A few collinear magnetic orders are tried wherever a moment survives, and the relaxation keeps the starting symmetry unless such an order lowers it. All this is at 0 K, for perfectly ordered crystals, without zero-point energy, spin–orbit coupling, a Hubbard U or long-range dispersion forces. VASP gives the energies, forces and stresses, and our own optimiser moves the atoms and the cell, with the stress corrected for the finite cutoff. In our tests 14 of 17 magnets with up to four atoms gave a result, for 4 to 38 core-hours each, and most larger ones hadn't after three hours on 16 CPUs. Its stress missed its energy's slope by enough to move the volumes of elemental H, Mn and Fe by 4 to 5%, and its forces on Zr were noisy by up to 0.08 eV/Å. Two elements that it doesn't take here converged in it to energies that seem too low by over 0.1 eV per atom, and a compound could do the same.", "caveats": ["Spin–orbit coupling, which is left out, may narrow this gap. In our tests on 202 insulators with thallium, pooled over methods from PBE and r²SCAN to hybrids and G₀W₀, it took 0.15 eV off the gap in the median, and up to 1.0.", "In our tests this functional took one or more elements, which it isn't run on, to energies that seem too low by over 0.1 eV per atom. A compound could do the same."]}, "values": {"volume_Å3_per_atom": 36.11, "density_g_per_cm3": 7.62, "formation_energy_eV_per_atom": -0.657, "band_gap_eV": 1.7, "least_direct_gap_eV": 2.14, "magnetic_order": "none"}, "structure": {"cell": {"a": 4.164}, "sites": [["Tl", "1a", 0, 0, 0], ["I", "1b", 0.5, 0.5, 0.5]], "relaxed_in": "OFR2", "starting_structure": "a calculated one from the Materials Project", "before_relaxation": {"space_group": "Pm-3m", "cell": {"a": 4.238}, "sites": [["Tl", "1a", 0, 0, 0], ["I", "1b", 0.5, 0.5, 0.5]]}}, "notes_on_the_results": {"notes": ["Relaxed TlI: space group Pm-3m, 2 atoms in the primitive cell, 36.11 Å³ per atom, 7.62 g/cm³", "Neighbours: Tl has 8 I at 3.61 Å [TlI₈ cube]. I has 8 Tl at 3.61 Å.", "Formation energy: −0.657 eV per atom, from hcp Tl (space group P6_3/mmc) and solid I₂ (space group Cmce).", "Magnetism: no moments survive from a start with parallel spins.", "Band gap (OFR2): 1.70 eV, indirect, from a point near k = (0.17, 0.17, 0.17) to R. The least direct gap is 2.14 eV, at X. Spin–orbit coupling, which is left out, may narrow this gap. In our tests on 202 insulators with thallium, pooled over methods from PBE and r²SCAN to hybrids and G₀W₀, it took 0.15 eV off the gap in the median, and up to 1.0. Here k is in the reciprocal axes of the conventional cell."]}, "run_times": {"this_calculation": ["VASP, OFR2 single point (2 atoms, 54 k-points, spin-polarised, light settings): 17 s on 4 vCPUs (Intel Xeon).", "The learned potential PET-OMat, finite-difference Hessian to precondition DFT's relaxation, 2 runs (2 atoms): 7 to 8 s each on 4 vCPUs.", "VASP, OFR2 relaxation, 2 runs (2 atoms): 56 s (54 k-points, 4 steps) and 59 s (256 k-points, 3 steps) on 4 vCPUs (Intel Xeon).", "VASP, OFR2 single point with band energies (2 atoms, 128 k-points, bands at 95 k-points): 66 s on 4 vCPUs (Intel Xeon).", "Together these used 14 vCPU-minutes."]}}